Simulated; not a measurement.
{"formula": "Na3Ca2RuO6", "space_group": "C2/m", "property": "effective masses", "method": {"name": "r²SCAN without spin–orbit coupling or phonons, as the bare bands' conductivity masses, averaged over each edge's carriers at 300 K", "program": "The DFT code and BoltzTraP2 26.3.1"}, "notes": ["A carrier's mass is the harmonic mean over directions.", "The distance to the next band is the least at one k-point, among the states within 0.1 eV of the edge.", "The moments are held in their order, which a real crystal may have lost at 300 K. Another order, even of nearly the same energy, can halve or double a heavy mass.", "The remaining notes are on the crystal's structure and ground state.", "r²SCAN can choose the wrong magnetic order, or give one to a crystal that really has none."], "caution": "Some of these results are doubtful; see the notes after them.", "values": {"electron_mass_mₑ": 13, "electron_masses_by_direction_mₑ": {"at 4° from a": 7.2, "along b": 17, "at 4° from the normal to the ab plane": 30}, "electron_density_of_states_mass_mₑ": 13, "effective_density_of_conduction_states_at_300_K_per_cm3": 1.2e+21, "distance_to_the_next_conduction_band_of_its_spin_eV": 0.0, "hole_mass_mₑ": 6.1, "hole_masses_by_direction_mₑ": {"at 10° from a": 3.0, "at 10° from the normal to the ab plane": 8.8, "along b": 26}, "hole_density_of_states_mass_mₑ": 6.0, "effective_density_of_valence_states_at_300_K_per_cm3": 3.7e+20, "distance_to_the_next_valence_band_of_its_spin_eV": 0.06}, "structure": {"cell": {"a": 5.664, "b": 9.817, "c": 5.734, "beta": 109.45}, "sites": [["Na", "2a", 0, 0, 0], ["Na", "4g", 0, 0.3407, 0], ["Ca", "4h", 0, 0.1672, 0.5], ["Ru", "2d", 0, 0.5, 0.5], ["O", "4i", 0.279, 0, 0.7058], ["O", "8j", 0.2156, 0.3551, 0.7132]], "relaxed_in": "r²SCAN", "starting_structure": "a calculated one from the Alexandria database"}, "ground_state": {"method": "r²SCAN", "program": "dft", "energy_above_hull_meV_per_atom": 0, "magnetic_order": "antiferromagnetic"}, "notes_on_the_results": {"notes": ["The gap of these bands, 1.68 eV, is well under HSE06's, 3.04, so their edges may be other states than the real ones, or have other shapes.", "The magnetic cell is twice as large as the crystal's primitive cell. That folds the bands, so the next band can be the same one, brought from another wavevector.", "The remaining notes are on the crystal's structure and ground state.", "Without a U, the gap in r²SCAN of a compound with moments on an open d shell can be several times too narrow.", "The ground state leaves out spin–orbit coupling, which is strong on Ru, and can change or remove the moments, and with them the order and any gap."], "on_the_method": {"known_error": "We have no test on magnets or on bands as narrow as its electrons' and holes', whose masses depend strongly on the functional, and whose real carriers often hop as small polarons."}}, "run_times": {"this_property": ["r²SCAN single point with band energies, 5 runs (24 atoms, 147 k-points, spin-polarised): from 23 s (bands at 22 k-points) to 1.8 min (bands at 320 k-points) on 16 vCPUs, summing to 5.4 min.", "BoltzTraP2, band interpolation and Boltzmann transport (24 atoms, 12 bands, 330 irreducible k-points): 7 s on 4 vCPUs (AMD EPYC).", "Together these used 87 vCPU-minutes."]}}